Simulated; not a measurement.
{"formula": "C10H13Cl3CoN4", "space_group": "Cc", "property": "electric field gradients and quadrupole couplings", "method": {"name": "r²SCAN+rVV10", "program": "dft", "known_error": "In our tests on 74 crystals, none a known magnet or with a U, 83 quadrupole couplings lay typically 10% from the measured ones, but small ones can be far off, and in four salts with nearly degenerate d orbitals Fe's Mössbauer splittings were mostly 1.6 to 3 times too large."}, "notes": ["The gradients are for atoms at rest. Vzz is the tensor's principal value of largest size. A coupling is the size of eQVzz/h, for the isotope's tabulated quadrupole moment Q (Stone, IAEA, INDC(NDS)-0833, 2021). A site's number counts its element's sites in the structure's order.", "The gradients are those of the magnetic state, whose order, uneven filling of the orbitals or slight distortion can give a site a gradient or an asymmetry that the structure's symmetry forbids. Where it makes a site's atoms differ, the largest is given. An NQR line leaves out the hyperfine field of that order, which would split it.", "Our tests had no ²H, and no ¹⁴N in a molecule. Where water or a CH₃, NH₃ or NH₄ group turns, a measured coupling is an average, and can be far smaller.", "The remaining notes are on the crystal's structure and ground state.", "Without a U, the gap in r²SCAN+rVV10 of a compound with moments on an open d shell can be several times too narrow.", "r²SCAN+rVV10 can choose the wrong magnetic order, or give one to a crystal that really has none."], "caution": "Some of these results are doubtful; see the notes after them.", "values": {"sites": {"Co": {"Vzz_1e21_V_per_m2": -4.34, "asymmetry": 0.5, "isotope": "59Co", "quadrupole_coupling_size_MHz": 44.0, "highest_NQR_line_MHz": 9.19}, "C1": {"Vzz_1e21_V_per_m2": -2.99, "asymmetry": 0.92}, "C2": {"Vzz_1e21_V_per_m2": 2.05, "asymmetry": 0.12}, "C3": {"Vzz_1e21_V_per_m2": 2.42, "asymmetry": 0.98}, "C4": {"Vzz_1e21_V_per_m2": 4.06, "asymmetry": 0.06}, "C5": {"Vzz_1e21_V_per_m2": 1.91, "asymmetry": 0.62}, "C6": {"Vzz_1e21_V_per_m2": 4.43, "asymmetry": 0.12}, "C7": {"Vzz_1e21_V_per_m2": 1.73, "asymmetry": 0.81}, "C8": {"Vzz_1e21_V_per_m2": 2.05, "asymmetry": 0.05}, "C9": {"Vzz_1e21_V_per_m2": -2.79, "asymmetry": 0.7}, "C10": {"Vzz_1e21_V_per_m2": -3.67, "asymmetry": 0.55}, "N1": {"Vzz_1e21_V_per_m2": -4.32, "asymmetry": 0.9, "isotope": "14N", "quadrupole_coupling_size_MHz": 2.14, "highest_NQR_line_MHz": 2.08}, "N2": {"Vzz_1e21_V_per_m2": -8.48, "asymmetry": 0.24, "isotope": "14N", "quadrupole_coupling_size_MHz": 4.19, "highest_NQR_line_MHz": 3.39}, "N3": {"Vzz_1e21_V_per_m2": -7.69, "asymmetry": 0.36, "isotope": "14N", "quadrupole_coupling_size_MHz": 3.8, "highest_NQR_line_MHz": 3.19}, "N4": {"Vzz_1e21_V_per_m2": -4.93, "asymmetry": 0.38, "isotope": "14N", "quadrupole_coupling_size_MHz": 2.44, "highest_NQR_line_MHz": 2.06}, "H1": {"Vzz_1e21_V_per_m2": 2.96, "asymmetry": 0.07, "isotope": "2H", "quadrupole_coupling_size_MHz": 0.205, "highest_NQR_line_MHz": 0.157}, "H2": {"Vzz_1e21_V_per_m2": 3.48, "asymmetry": 0.2, "isotope": "2H", "quadrupole_coupling_size_MHz": 0.24, "highest_NQR_line_MHz": 0.192}, "H3": {"Vzz_1e21_V_per_m2": 2.82, "asymmetry": 0.05, "isotope": "2H", "quadrupole_coupling_size_MHz": 0.195, "highest_NQR_line_MHz": 0.148}, "H4": {"Vzz_1e21_V_per_m2": 3.49, "asymmetry": 0.19, "isotope": "2H", "quadrupole_coupling_size_MHz": 0.241, "highest_NQR_line_MHz": 0.192}, "H5": {"Vzz_1e21_V_per_m2": 2.87, "asymmetry": 0.1, "isotope": "2H", "quadrupole_coupling_size_MHz": 0.199, "highest_NQR_line_MHz": 0.154}, "H6": {"Vzz_1e21_V_per_m2": 2.78, "asymmetry": 0.04, "isotope": "2H", "quadrupole_coupling_size_MHz": 0.192, "highest_NQR_line_MHz": 0.146}, "H7": {"Vzz_1e21_V_per_m2": 2.88, "asymmetry": 0.09, "isotope": "2H", "quadrupole_coupling_size_MHz": 0.199, "highest_NQR_line_MHz": 0.153}, "H8": {"Vzz_1e21_V_per_m2": 2.98, "asymmetry": 0.07, "isotope": "2H", "quadrupole_coupling_size_MHz": 0.206, "highest_NQR_line_MHz": 0.158}, "H9": {"Vzz_1e21_V_per_m2": 3.41, "asymmetry": 0.19, "isotope": "2H", "quadrupole_coupling_size_MHz": 0.236, "highest_NQR_line_MHz": 0.188}, "H10": {"Vzz_1e21_V_per_m2": 3.23, "asymmetry": 0.21, "isotope": "2H", "quadrupole_coupling_size_MHz": 0.223, "highest_NQR_line_MHz": 0.179}, "H11": {"Vzz_1e21_V_per_m2": 2.79, "asymmetry": 0.08, "isotope": "2H", "quadrupole_coupling_size_MHz": 0.193, "highest_NQR_line_MHz": 0.148}, "H12": {"Vzz_1e21_V_per_m2": 3.23, "asymmetry": 0.16, "isotope": "2H", "quadrupole_coupling_size_MHz": 0.223, "highest_NQR_line_MHz": 0.176}, "H13": {"Vzz_1e21_V_per_m2": 2.77, "asymmetry": 0.08, "isotope": "2H", "quadrupole_coupling_size_MHz": 0.191, "highest_NQR_line_MHz": 0.148}, "Cl1": {"Vzz_1e21_V_per_m2": 8.0, "asymmetry": 0.35, "Vzz_axis": "towards a neighbouring Co", "isotope": "35Cl", "quadrupole_coupling_size_MHz": 15.8, "highest_NQR_line_MHz": 8.06}, "Cl2": {"Vzz_1e21_V_per_m2": 8.96, "asymmetry": 0.23, "Vzz_axis": "towards a neighbouring Co", "isotope": "35Cl", "quadrupole_coupling_size_MHz": 17.7, "highest_NQR_line_MHz": 8.93}, "Cl3": {"Vzz_1e21_V_per_m2": 8.56, "asymmetry": 0.42, "Vzz_axis": "towards a neighbouring Co", "isotope": "35Cl", "quadrupole_coupling_size_MHz": 16.9, "highest_NQR_line_MHz": 8.7}}}, "structure": {"cell": {"a": 12.592, "b": 7.997, "c": 13.89, "beta": 106.19}, "sites": [["Co", "4a", 0.0011, 0.1576, 0.0028], ["C", "4a", 0.0092, 0.4477, 0.1256], ["C", "4a", 0.0282, 0.4485, 0.7074], ["C", "4a", 0.0511, 0.2092, 0.2252], ["C", "4a", 0.0615, 0.4794, 0.3029], ["C", "4a", 0.0729, 0.309, 0.3122], ["C", "4a", 0.244, 0.2217, 0.5937], ["C", "4a", 0.2515, 0.3918, 0.5855], ["C", "4a", 0.2699, 0.1444, 0.6882], ["C", "4a", 0.2855, 0.4902, 0.6728], ["C", "4a", 0.3037, 0.2419, 0.7717], ["N", "4a", 0.021, 0.2795, 0.1328], ["N", "4a", 0.0582, 0.0415, 0.2325], ["N", "4a", 0.2955, 0.3445, 0.1713], ["N", "4a", 0.3106, 0.4101, 0.7626], ["H", "4a", 0.0169, 0.3151, 0.6965], ["H", "4a", 0.0403, 0.03, 0.6699], ["H", "4a", 0.0771, 0.442, 0.8688], ["H", "4a", 0.0906, 0.0131, 0.8001], ["H", "4a", 0.0954, 0.2479, 0.3846], ["H", "4a", 0.22, 0.145, 0.5269], ["H", "4a", 0.2341, 0.4542, 0.5137], ["H", "4a", 0.265, 0.0106, 0.696], ["H", "4a", 0.2751, 0.2846, 0.1044], ["H", "4a", 0.3214, 0.2791, 0.2365], ["H", "4a", 0.3267, 0.1949, 0.8477], ["H", "4a", 0.3373, 0.4783, 0.8268], ["H", "4a", 0.4828, 0.0028, 0.5499], ["Cl", "4a", 0.1601, 0.1629, 0.958], ["Cl", "4a", 0.3637, 0.2018, 0.3933], ["Cl", "4a", 0.4541, 0.3862, 0.0037]], "relaxed_in": "r²SCAN+rVV10", "starting_structure": "a measured one from the Crystallography Open Database"}, "ground_state": {"method": "r²SCAN+rVV10", "program": "dft", "energy_above_hull_meV_per_atom": 168, "magnetic_order": "ferromagnetic", "kind_of_order_is_decided_in_this_method": false}, "notes_on_the_results": {"notes": ["By Löwdin's projections, Cl1's p orbital along the axis of Vzz holds 1.80 electrons, and the two across it 1.92 each on average; Cl2's p orbital along the axis of Vzz holds 1.79 electrons, and the two across it 1.93 each on average; Cl3's p orbital along the axis of Vzz holds 1.79 electrons, and the two across it 1.93 each on average. These counts move charge from anions to cations, so they compare only between sites with like neighbours, and to about 0.03 electron. In our tests an imbalance of under 0.2 electron followed the gradient poorly.", "Where the asymmetry is near 1, Vzz's sign and axis say little.", "The remaining notes are on the crystal's structure and ground state.", "Its volume ends 7% smaller than in the measured structure from which it began. The calculation leaves out thermal and zero-point expansion.", "The magnetic order is undecided, since the lowest states are too close to rank with confidence. The spins lie 7.4 Å or more apart and hardly couple, so they would be paramagnetic at all but the lowest temperatures.", "The gap depends on the order: in r²SCAN+rVV10 and on the same k-points, another state, with opposed spins and no net moment, has a gap that is 0.07 eV wider."]}, "run_times": {"this_property": ["r²SCAN+rVV10 single point with electric field gradients (62 atoms, 64 k-points, spin-polarised): 2.2 min on 16 vCPUs (AMD EPYC).", "r²SCAN+rVV10 single point (62 atoms, 64 k-points, spin-polarised): 2.7 min on 16 vCPUs (AMD EPYC).", "Together these used 79 vCPU-minutes."]}}